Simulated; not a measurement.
{"formula": "Li5BiS4", "space_group": "Immm", "property": "spin–orbit splittings at the band edges", "method": {"name": "r²SCAN with spin–orbit coupling", "program": "dft", "known_error": "In our tests on 11 semiconductors with no atom heavier than tellurium, r²SCAN's split-off energies were typically 5% under the measured ones (in Carrier and Wei, arXiv:cond-mat/0403409), while its gaps are usually too narrow, and its spin splittings have had only one test against measurement (Sakano et al., arXiv:1205.3005)."}, "notes": ["The bands, and so the gap, were made self-consistent with spin–orbit coupling, with no atom moved.", "The crystal has an inversion, which with time reversal keeps every level twofold, so no band's spins are split.", "Coordinates of k are in the reciprocal axes of the conventional cell.", "The remaining notes are on the crystal's structure and ground state.", "Without spin–orbit coupling, the gap in r²SCAN of a compound of Pb, Bi or Po can be far wider than the real one, as it is in PbTe and Bi₂Te₃.", "With spin–orbit coupling a gap in r²SCAN is usually too narrow, so it needn't be nearer the real one than the gap without."], "caution": "The crystal's structure or ground state is in some doubt; see the notes after the results.", "values": {"r²SCAN_gap_without_the_coupling_eV": 2.12, "r²SCAN_gap_with_the_coupling_eV": 1.55, "valence_top_at": "near k = (0.15, 0.5, 0.47)", "conduction_bottom_at": "Γ", "valence_spin_splitting_meV": 0, "valence_spin_splitting_coefficient_α_eV_Å": 0, "conduction_spin_splitting_meV": 0, "conduction_spin_splitting_coefficient_α_eV_Å": 0}, "structure": {"cell": {"a": 3.937, "b": 7.223, "c": 13.436}, "sites": [["Li", "2a", 0, 0, 0], ["Li", "8l", 0, 0.2099, 0.3214], ["Bi", "2d", 0.5, 0, 0.5], ["S", "4h", 0, 0.2732, 0.5], ["S", "4j", 0.5, 0, 0.2865]], "relaxed_in": "r²SCAN", "starting_structure": "a calculated one from the Materials Project"}, "ground_state": {"method": "r²SCAN", "program": "dft", "energy_above_hull_meV_per_atom": 53, "magnetic_order": "none"}, "notes_on_the_results": {"notes": ["Without the coupling, the conduction edge at the zone-boundary point k = (0, 0.5, 0.5) has three levels within 1.64 eV. With it, the second pair of levels there lies 1.47 eV higher than the first, and the third 2.39 eV higher. The closest fit to one threefold level has a split-off energy of 1.48 eV. That doesn't count as a value, since levels so far apart may be unrelated, and fit by chance.", "Without the coupling, the valence edge isn't a threefold level that lies clear of the other bands, so it gets no split-off energy.", "The remaining notes are on the crystal's structure and ground state.", "Learned potentials relaxed some other structures of this formula and put them higher, and DFT didn't calculate them, so one may still be lower."]}, "run_times": {"this_property": ["r²SCAN+SOC single point with band energies (10 atoms, 48 k-points, with a search for the band edges over many further k-points): 6 s on 16 vCPUs (AMD EPYC)."]}}